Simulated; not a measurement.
{"formula": "Sr3Fe2O5Br2", "space_group": "I4/mmm", "property": "band gap and magnetic moments under pressure", "method": {"name": "r²SCAN+U+rVV10 (U = 2.5 eV on Fe), from cells of slightly less and more volume with the shape and atoms relaxed, at 0 K", "program": "dft", "known_error": "In our tests of r²SCAN on nine mostly stiff crystals without moments, the gap's dE/d ln V was on average 1.0 eV from the measured one and its dE/dP 7 meV per GPa, though a soft crystal's error per GPa can be many times that, and those tests say nothing of a magnet's slopes."}, "notes": ["Its molecules, chains or layers are only weakly bound to one another, so the modulus, and any slope per GPa, is rough.", "The remaining notes are on the crystal's structure and ground state.", "In our tests on oxides, the gap in r²SCAN with a U missed measured ones by 0.5 eV on average, and was about as often too wide as too narrow.", "r²SCAN+U+rVV10 can choose the wrong magnetic order, or give one to a crystal that really has none."], "caution": "Some of these results are doubtful; see the notes after them.", "structure": {"cell": {"a": 3.956, "c": 25.349}, "sites": [["Sr", "2a", 0, 0, 0], ["Sr", "4e", 0, 0, 0.1457], ["Fe", "4e", 0, 0, 0.4261], ["O", "2b", 0, 0, 0.5], ["O", "8g", 0, 0.5, 0.0836], ["Br", "4e", 0, 0, 0.3]], "relaxed_in": "r²SCAN+U+rVV10 (U = 2.5 eV on Fe)", "starting_structure": "a measured one from the Crystallography Open Database"}, "values": {"gap_slope_with_pressure_meV_per_GPa": 4.1, "gap_slope_with_log_volume_eV": -0.17, "least_direct_gap_slope_with_log_volume_eV": -0.28, "log_moment_slope_with_log_volume": 0.02, "hydrostatic_bulk_modulus_GPa": 42.0}, "ground_state": {"method": "r²SCAN+U+rVV10", "program": "dft", "energy_above_hull_meV_per_atom": 0, "band_gap_eV": 2.65, "magnetic_order": "antiferromagnetic"}, "notes_on_the_results": {"notes": ["With 2% less and more volume (steps of 0.02 in ln V), and the shape and atoms relaxed, in the same magnetic order, the pressure changes by +0.97 and −0.71 GPa, which is a bulk modulus of 42.0 GPa. Each 1% of volume changes a by 0.05% and c by 0.90%.", "The r²SCAN+U+rVV10 gap changes by +5 meV when squeezed and by −2 meV when stretched, so dE/d ln V is −0.17 eV and dE/dP is 4.1 meV per GPa. The two sides differ, so that slope is rough.", "The least direct gap changes by +6 meV when squeezed and by −5 meV when stretched, so its dE/d ln V is −0.28 eV and its dE/dP is 6.7 meV per GPa.", "The integral of the spin density's size, which is 0.73 μB per atom, changes by −0.04% when squeezed and by +0.04% when stretched, so d ln m/d ln V is 0.02.", "A slope of under 1 eV in the volume is within the method's error, so even its sign is unsure."]}, "run_times": {"this_property": ["r²SCAN+U+rVV10 relaxation in a fixed cell, 6 runs (24 atoms, 100 k-points, spin-polarised): from 26 s (3 steps) to 41 s (5 steps) on 16 vCPUs (AMD EPYC), summing to 3.3 min.", "r²SCAN+U+rVV10 single point with band energies, 3 runs (24 atoms, 100 k-points, spin-polarised): from 24 s to 30 s (both of those: bands at 30 k-points) on 16 vCPUs (AMD EPYC), summing to 81 s.", "Together these used 75 vCPU-minutes."]}}